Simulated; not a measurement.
{"material": "amorphous SiO₂/largely crystalline HfO₂ with an oxide layer of 50% Pb and 50% Ti", "family": "dipole layers between amorphous silica and largely crystalline hafnia", "design": {"dopant": "Ti", "codopant": "Pb", "share": 50}, "added_cations_1e14_per_cm2": {"Pb": 3.63, "Ti": 3.63}, "method": "Learned potentials made this structure. NEP89 quenched the two films, and PET-MAD relaxed them, and then, with every mass set to 25 u, melted the middle of the stack at 5000 K, held it at 3200 K for 4.5 ps, cooled it to 1400 K in 9 ps and then to 100 K, and relaxed it. r²SCAN at 500 eV (PAW, Γ point, dipole correction) then relaxed it for up to 12 steps, towards 0.12 eV/Å. Atoms tagged 0 stayed where the potentials put them, and those tagged 2 moved as one body. The undoped stacks' and crystalline oxides' values were calculated beforehand in the DFT code, with the same PAW files. A threshold shift is the vacuum step of a blank, which is the same stack with a layer of HfO₂, less this stack's.", "check_against_measurements": "This method missed its check: for six elements, differences between mean shifts were 0.32 V off, where 0.25 was allowed and predicting no change gives 0.44. That supports a large change's direction, and not its size. The other quantities are unchecked. No measured shift was compared for Pb. Measured with Ti alone, in other stacks: about +0.25 V for 1 nm of its oxide (Maeng et al., Applied Physics Letters 96, 082905, 2010).", "limits": "There is no silicon channel, gate metal or fixed charge, and the layer was put at the interface by hand. The potentials have no explicit long-range electrostatics. PET-MAD's energies favour large dipoles more than r²SCAN's do, so it probably exaggerates differences between layers. The slab's free faces can set its gap. The melt's height is fixed by an assumed volume for each oxide, which the added thickness mostly repeats.", "note": "This is one small glass. Its step scatters from glass to glass by 0.6 to 1.2 V, depending on the layer, so only the mean of many is a prediction. A state's shares are as the DFT code divides it among the atoms, and another division would give other shares.", "zero_of_the_shifts": "The blank only adds HfO₂ to HfO₂, which should shift nothing, yet its vacuum step lies 0.26 ± 0.05 V from that of the stack with no layer, for an unknown cause. So the zero of these shifts is unsure by about that much, and those from the blank were mostly more negative than the measured ones.", "threshold_shift_of_all_cells_V": {"mean": -0.456, "standard_error": 0.061, "cells": 127, "mean_from_the_stack_with_no_layer": -0.196}, "r2SCAN": {"vacuum_step_hafnia_less_silica_eV": -1.336, "slab_gap_eV": 3.264, "highest_filled_state_shares": {"O": 0.73, "Si": 0.01, "Hf": 0.02, "Pb": 0.23, "Ti": 0.01}, "lowest_empty_state_shares": {"O": 0.21, "Si": 0.0, "Hf": 0.03, "Pb": 0.01, "Ti": 0.75}, "threshold_shift_V": -0.587, "largest_force_left_eV_per_angstrom": 0.117, "dopants": {"Pb": {"effective_coordination_number": 4.52, "oxygen_bond_angstrom": 2.386, "share_of_its_oxygens_on_Si": 0.33, "share_of_its_oxygens_on_Hf": 0.61}, "Ti": {"effective_coordination_number": 4.34, "oxygen_bond_angstrom": 1.871, "share_of_its_oxygens_on_Si": 0.28, "share_of_its_oxygens_on_Hf": 0.61}}, "Si_O_Si_bridges": 45, "oxygens_on_one_Si": 6, "O_O_bonds": 0}, "structure_from_the_learned_potentials": {"cell_angstrom": [10.5, 10.5, 29.0], "elements": "O O O O O Si O Si O O O O Si O Si O Si O Si O O O O Si O Si Si Si O Si O O O Si O Si Si O Si Si O O Si O O Si O Si O O O O O O O Si Si O O O O Si O O O O O O Si O O Si O O O O Hf O Hf Hf Hf Hf O O O O O O O Hf O O O O O O Hf O Hf Hf O O O O O O Hf O O O O Hf O Hf O O O Hf O Hf O O O O Hf O O O O O Hf Hf Hf O O Hf Hf O O Hf O Hf Hf Hf O Pb Ti Ti Ti O Pb O O O O O Pb O Ti O Pb O O O", "tags": "11101000101010011001111111101001000111111101001000110011101000000100001011211122222121222121112122121111212211212121222222112212221211111211211211111111111111111111", "positions_angstrom": [[3.616, 2.006, 10.083], [2.35, 7.673, 9.714], [5.955, 5.265, 11.885], [7.817, 4.798, 7.924], [10.203, 3.995, 12.189], [1.522, 1.25, 6.174], [5.402, 3.393, 7.667], [4.64, 0.647, 6.305], [8.001, 9.592, 14.401], [2.52, 8.545, 5.354], [4.357, 4.786, 9.659], [1.077, 5.396, 6.654], [4.258, 0.676, 9.341], [9.558, 6.74, 7.886], [8.636, 4.002, 6.768], [9.726, 0.822, 9.452], [2.172, 6.924, 11.102], [3.071, 0.876, 6.06], [10.462, 2.067, 8.527], [6.066, 10.097, 12.896], [1.627, 7.977, 12.242], [7.849, 6.785, 9.908], [4.655, 1.616, 12.415], [9.509, 5.027, 13.29], [8.641, 0.104, 11.903], [1.871, 9.638, 12.38], [4.885, 0.088, 11.96], [1.106, 8.886, 6.071], [9.16, 6.347, 12.298], [4.436, 5.568, 5.672], [0.708, 10.421, 5.611], [9.53, 4.943, 9.815], [4.964, 9.688, 5.671], [10.241, 6.297, 6.466], [1.336, 2.779, 5.568], [7.632, 9.699, 12.847], [4.534, 5.138, 11.225], [9.553, 8.623, 10.559], [3.41, 2.38, 11.707], [9.796, 10.265, 10.757], [3.66, 6.483, 11.593], [1.325, 5.544, 10.881], [2.011, 4.146, 6.2], [0.818, 10.321, 11.341], [1.316, 8.785, 7.698], [4.153, 4.334, 8.152], [0.611, 3.018, 9.763], [5.995, 3.208, 6.143], [0.04, 7.7, 5.688], [4.352, 5.691, 7.293], [0.07, 5.427, 14.465], [1.655, 10.253, 13.863], [7.597, 3.036, 6.037], [9.241, 5.176, 5.799], [2.973, 10.206, 9.224], [0.216, 4.322, 10.673], [8.582, 7.451, 11.21], [9.753, 3.099, 7.509], [7.51, 8.234, 12.13], [5.626, 4.54, 5.278], [3.855, 8.33, 7.592], [4.02, 8.399, 5.963], [4.667, 7.1, 5.226], [5.421, 1.825, 5.539], [1.115, 1.322, 7.719], [5.327, 0.046, 10.39], [2.792, 3.655, 7.554], [5.012, 0.698, 7.889], [2.661, 8.774, 8.615], [3.067, 4.83, 5.158], [3.625, 3.967, 11.915], [8.626, 5.834, 8.854], [0.479, 2.9, 17.831], [2.11, 5.114, 16.242], [2.203, 1.988, 23.84], [0.565, 7.936, 18.118], [3.957, 9.425, 19.685], [7.963, 10.466, 17.855], [7.453, 8.385, 23.413], [2.201, 5.799, 22.318], [0.453, 8.386, 23.416], [0.453, 3.135, 23.415], [7.453, 6.912, 22.025], [9.181, 0.313, 20.176], [0.452, 9.637, 21.831], [8.76, 1.987, 16.132], [0.453, 1.664, 22.026], [5.704, 7.24, 23.839], [0.453, 4.387, 21.833], [5.587, 6.672, 18.593], [9.201, 9.679, 23.787], [7.349, 5.77, 18.34], [2.261, 5.504, 20.148], [2.191, 8.234, 19.994], [9.202, 1.988, 23.839], [5.71, 3.09, 19.727], [3.953, 8.385, 23.417], [7.452, 1.663, 22.025], [4.138, 4.209, 16.207], [5.702, 5.799, 22.317], [4.055, 5.349, 18.112], [2.162, 2.928, 19.868], [5.565, 5.573, 20.218], [5.943, 8.304, 19.615], [2.202, 7.239, 23.842], [3.721, 0.112, 18.148], [5.702, 0.55, 22.315], [9.202, 7.238, 23.841], [5.734, 0.237, 20.131], [3.317, 3.037, 14.814], [3.95, 4.385, 21.834], [0.417, 9.375, 19.7], [7.452, 9.636, 21.83], [2.205, 6.789, 18.574], [3.951, 9.635, 21.832], [9.279, 2.952, 19.87], [2.2, 9.68, 23.79], [2.202, 0.55, 22.316], [0.453, 6.913, 22.026], [9.203, 0.55, 22.314], [5.702, 1.989, 23.84], [5.702, 4.431, 23.792], [10.224, 9.683, 15.992], [9.239, 5.513, 20.099], [7.452, 3.135, 23.416], [3.953, 1.663, 22.027], [0.535, 5.462, 18.201], [3.952, 6.912, 22.029], [7.45, 4.386, 21.832], [2.2, 4.43, 23.792], [7.505, 4.168, 19.69], [9.203, 5.799, 22.317], [7.521, 9.634, 19.733], [9.164, 4.87, 16.661], [6.086, 3.671, 16.057], [2.18, 1.444, 18.316], [3.928, 3.997, 19.707], [9.202, 4.428, 23.789], [2.206, 0.252, 20.161], [9.283, 1.662, 18.196], [5.703, 9.681, 23.789], [0.454, 4.087, 19.713], [9.288, 6.68, 18.233], [3.953, 3.134, 23.417], [2.095, 2.028, 12.554], [5.677, 1.555, 17.89], [1.955, 1.828, 14.516], [0.448, 4.357, 16.217], [7.944, 3.564, 16.015], [0.432, 0.32, 18.305], [2.426, 5.285, 13.821], [0.656, 2.954, 15.038], [4.461, 5.737, 14.98], [3.91, 7.873, 18.175], [2.142, 0.989, 16.192], [3.469, 9.784, 12.048], [6.437, 6.162, 13.845], [7.699, 3.042, 18.021], [8.56, 9.498, 16.166], [8.305, 7.84, 16.867], [1.859, 9.282, 15.898], [8.207, 4.406, 14.092], [9.047, 8.244, 19.614], [3.69, 2.865, 17.851]]}, "structure_after_r2SCAN": {"cell_angstrom": [10.5, 10.5, 29.0], "elements": "O O O O O Si O Si O O O O Si O Si O Si O Si O O O O Si O Si Si Si O Si O O O Si O Si Si O Si Si O O Si O O Si O Si O O O O O O O Si Si O O O O Si O O O O O O Si O O Si O O O O Hf O Hf Hf Hf Hf O O O O O O O Hf O O O O O O Hf O Hf Hf O O O O O O Hf O O O O Hf O Hf O O O Hf O Hf O O O O Hf O O O O O Hf Hf Hf O O Hf Hf O O Hf O Hf Hf Hf O Pb Ti Ti Ti O Pb O O O O O Pb O Ti O Pb O O O", "tags": "11101000101010011001111111101001000111111101001000110011101000000100001011211122222121222121112122121111212211212121222222112212221211111211211211111111111111111111", "positions_angstrom": [[3.679, 2.042, 10.014], [2.39, 7.639, 9.678], [6.054, 5.299, 11.809], [7.817, 4.798, 7.924], [10.237, 4.015, 12.132], [1.522, 1.25, 6.174], [5.402, 3.393, 7.667], [4.64, 0.647, 6.305], [8.005, 9.487, 14.26], [2.52, 8.545, 5.354], [4.377, 4.801, 9.644], [1.077, 5.396, 6.654], [4.269, 0.673, 9.32], [9.558, 6.74, 7.886], [8.636, 4.002, 6.768], [9.682, 0.836, 9.402], [2.226, 6.878, 11.054], [3.071, 0.876, 6.06], [10.462, 2.067, 8.527], [6.054, 10.091, 12.86], [1.62, 7.928, 12.161], [7.805, 6.762, 9.874], [4.603, 1.56, 12.385], [9.553, 5.059, 13.202], [8.637, 0.086, 11.82], [1.86, 9.584, 12.223], [4.867, 0.048, 11.914], [1.106, 8.886, 6.071], [9.194, 6.396, 12.241], [4.436, 5.568, 5.672], [0.708, 10.421, 5.611], [9.572, 4.973, 9.798], [4.964, 9.688, 5.671], [10.241, 6.297, 6.466], [1.336, 2.779, 5.568], [7.608, 9.679, 12.73], [4.617, 5.148, 11.195], [9.525, 8.611, 10.461], [3.443, 2.399, 11.625], [9.779, 10.245, 10.662], [3.723, 6.483, 11.56], [1.414, 5.486, 10.814], [2.011, 4.146, 6.2], [0.827, 10.26, 11.168], [1.316, 8.785, 7.698], [4.153, 4.334, 8.152], [0.631, 3.005, 9.736], [5.995, 3.208, 6.143], [0.04, 7.7, 5.688], [4.352, 5.691, 7.293], [0.112, 5.446, 14.38], [1.603, 10.244, 13.668], [7.597, 3.036, 6.037], [9.241, 5.176, 5.799], [2.976, 10.207, 9.224], [0.259, 4.317, 10.625], [8.567, 7.454, 11.135], [9.753, 3.099, 7.509], [7.456, 8.234, 11.999], [5.626, 4.54, 5.278], [3.855, 8.33, 7.592], [4.02, 8.399, 5.963], [4.667, 7.1, 5.226], [5.421, 1.825, 5.539], [1.115, 1.322, 7.719], [5.338, 0.032, 10.359], [2.792, 3.655, 7.554], [5.012, 0.698, 7.889], [2.661, 8.774, 8.615], [3.067, 4.83, 5.158], [3.751, 3.958, 11.905], [8.626, 5.834, 8.854], [0.597, 2.696, 17.534], [2.227, 5.011, 16.069], [2.316, 1.732, 23.5], [0.659, 7.69, 17.796], [4.067, 9.174, 19.331], [8.08, 10.263, 17.536], [7.566, 8.13, 23.073], [2.314, 5.544, 21.978], [0.566, 8.131, 23.076], [0.566, 2.88, 23.075], [7.566, 6.657, 21.685], [9.294, 0.074, 19.845], [0.565, 9.382, 21.491], [8.89, 1.832, 15.803], [0.566, 1.408, 21.686], [5.817, 6.985, 23.499], [0.566, 4.132, 21.493], [5.717, 6.443, 18.249], [9.314, 9.424, 23.447], [7.447, 5.487, 18.042], [2.377, 5.272, 19.805], [2.306, 8.0, 19.639], [9.315, 1.732, 23.499], [5.818, 2.845, 19.404], [4.066, 8.13, 23.077], [7.565, 1.407, 21.685], [4.257, 4.004, 15.951], [5.815, 5.544, 21.977], [4.194, 5.114, 17.807], [2.275, 2.695, 19.575], [5.665, 5.352, 19.887], [6.07, 8.072, 19.262], [2.315, 6.983, 23.502], [3.794, -0.14, 17.795], [5.815, 0.294, 21.975], [9.316, 6.983, 23.501], [5.845, 0.001, 19.779], [3.318, 2.944, 14.57], [4.064, 4.13, 21.494], [0.533, 9.132, 19.362], [7.565, 9.381, 21.49], [2.319, 6.541, 18.21], [4.064, 9.38, 21.492], [9.387, 2.714, 19.538], [2.313, 9.425, 23.45], [2.315, 0.295, 21.976], [0.566, 6.658, 21.686], [9.316, 0.295, 21.974], [5.816, 1.734, 23.5], [5.815, 4.176, 23.452], [10.299, 9.369, 15.722], [9.344, 5.272, 19.785], [7.566, 2.879, 23.076], [4.066, 1.408, 21.687], [0.621, 5.237, 17.914], [4.065, 6.656, 21.689], [7.563, 4.131, 21.492], [2.313, 4.174, 23.452], [7.599, 3.904, 19.371], [9.316, 5.544, 21.977], [7.632, 9.404, 19.41], [9.242, 4.651, 16.466], [6.163, 3.411, 15.761], [2.288, 1.234, 18.024], [4.048, 3.768, 19.394], [9.315, 4.173, 23.449], [2.317, 0.012, 19.831], [9.414, 1.452, 17.857], [5.816, 9.425, 23.449], [0.57, 3.845, 19.403], [9.369, 6.436, 17.961], [4.066, 2.879, 23.077], [2.059, 2.047, 12.334], [5.791, 1.291, 17.524], [1.943, 1.763, 14.271], [0.529, 4.249, 16.016], [8.03, 3.377, 15.746], [0.543, 0.087, 17.974], [2.498, 5.319, 13.732], [0.665, 2.902, 14.782], [4.587, 5.612, 14.825], [4.027, 7.632, 17.844], [2.178, 0.876, 15.924], [3.475, 9.705, 11.967], [6.519, 6.191, 13.766], [7.778, 2.765, 17.709], [8.634, 9.22, 15.957], [8.284, 7.571, 16.631], [1.964, 9.167, 15.636], [8.242, 4.41, 13.949], [9.151, 8.014, 19.308], [3.807, 2.632, 17.549]]}, "run_times": ["melt and quench of 2 cells with the learned potential PET-MAD, 64 runs (164 atoms): 3,334 to 6,077 s each on 4 vCPUs (AMD EPYC).", "r²SCAN relaxation, 127 runs (164 atoms): 115 to 1,108 s each on 16 vCPUs (AMD EPYC, Intel Xeon).", "HSE06 single point, 4 runs (164 atoms): 477 to 693 s each on 16 vCPUs (AMD EPYC)."]}